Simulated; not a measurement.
{"formula": "FeSO4", "space_group": "Pnma", "property": "relaxed structure and ground state", "method": {"name": "revPBE+D3", "program": "dft", "in_general": "The crystal is relaxed with density functional theory in a plane-wave PAW code, using revPBE+D3, with spin. That is revPBE, a GGA functional, with the D3(BJ) correction for dispersion forces. DFT starts from a learned potential's guess (PET-MAD or PET-OMat) where that lies near the starting structure, and from the starting structure too where the guess goes far. A few collinear magnetic orders are tried wherever a moment survives, and the relaxation keeps the starting symmetry unless such an order lowers it. All this is at 0 K, for perfectly ordered crystals, without zero-point energy, spin–orbit coupling or a Hubbard U."}, "caution": "Some of these results are doubtful; see the notes after them.", "structure": {"cell": {"a": 8.775, "b": 6.803, "c": 4.822}, "sites": [["Fe", "4a", 0, 0, 0], ["S", "4c", 0.1789, 0.25, 0.4736], ["O", "4c", 0.1259, 0.25, 0.7687], ["O", "4c", 0.3519, 0.25, 0.4591], ["O", "8d", 0.1257, 0.0673, 0.3358]], "relaxed_in": "revPBE+D3", "starting_structure": "a measured one from the Crystallography Open Database", "before_relaxation": {"space_group": "Pnma", "cell": {"a": 8.704, "b": 6.801, "c": 4.787}, "sites": [["Fe", "4a", 0, 0, 0], ["S", "4c", 0.1782, 0.25, 0.4766], ["O", "4c", 0.1222, 0.25, 0.7681], ["O", "4c", 0.3496, 0.25, 0.4686], ["O", "8d", 0.1259, 0.0708, 0.3377]]}}, "values": {"volume_Å3_per_atom": 11.99, "density_g_per_cm3": 3.51, "formation_energy_eV_per_atom": -1.197, "band_gap_eV": 0.38, "least_direct_gap_eV": 0.38, "magnetic_order": "antiferromagnetic", "net_spin_moment_μB_per_formula_unit": 0.0, "largest_atomic_spin_moment_μB": 3.32}, "measured": ["Measured at an unlisted temperature: a = 8.704 Å, b = 6.801 Å and c = 4.787 Å (Weil, Acta Crystallographica E, 2007; COD 2216658). The relaxed volume is 1.6% larger. In the measured cell, the relaxed fractional coordinates put every atom within 0.05 Å of its measured place."], "notes_on_the_results": {"notes": ["Relaxed FeSO₄: space group Pnma, 24 atoms in the primitive cell, 11.99 Å³ per atom, 3.51 g/cm³", "Neighbours: Fe has 6 O (2 at 2.01, 2 at 2.15 and 2 at 2.31 Å) [FeO₆ octahedron, uneven bonds, angles 76 to 104°]. S has 4 O (2 at 1.48, 1 at 1.50 and 1 at 1.52 Å). O1 has 1 S at 1.50 Å and 2 Fe at 2.31 Å. O2 has 1 S at 1.52 Å and 2 Fe at 2.15 Å. O3 has 1 S at 1.48 Å and 1 Fe at 2.01 Å (S–O–Fe 136°). The shortest Fe–Fe distance is 3.40 Å.", "Formation energy: −1.197 eV per atom, from ferromagnetic bcc Fe (space group Im-3m), orthorhombic S₈ (space group Fddd) and O₂ molecules.", "D3's coefficients for Fe aren't steady in this crystal. As its lengths go from 85% to 102%, their change moves D3's energy by 90 meV per atom, by the program s-dftd3. In our tests of HSE06+D3, crystals in which it moved by over 8 meV per atom typically came out 2% larger in volume than in r²SCAN+rVV10, and others 3% smaller. So this cell and its energy may be false.", "Magnetism: antiferromagnetic, with no net moment. Spins are parallel out to 3.40 Å, and opposed in all of the Fe–Fe pairs at 4.82 Å and in half at 5.01 Å. The spins form (001) layers 2.4 Å apart, two up and two down. The moments within atomic spheres, whose radii are about 0.4 of each atom's shortest bond and so grow with it, are Fe ±3.32, O1 ±0.03, O2 ±0.05, O3 ±0.03 μB.", "This is the lowest state found from 16 collinear starts. On the structure relaxed from parallel spins, rougher runs with fewer k-points give the states these energies in meV per Fe, by the share of Fe–Fe pairs that are opposed: this order (none at 3.40 Å, all at 4.82 Å and half at 5.01 Å), −11.8; none at 3.40 Å, none at 4.82 Å and all at 5.01 Å, −10.1; half at 3.40 Å, all at 4.82 Å and half at 5.01 Å, −8.0; all at 3.40 Å, none at 4.82 Å and none at 5.01 Å, −6.9; parallel, 0. With the full k-points, and relaxed only where that promised a gain, this state lies 11.8 meV per Fe below parallel spins. Relaxing this order promised next to no gain, so its structure is the one to which the parallel start relaxed. The list leaves out further states, from −5.1 up.", "Band gap (revPBE+D3): 0.38 eV, direct. That is in the zone of the magnetic cell, which is twice as large as the crystal's primitive cell and folds its bands."], "on_the_method": {"caveats": ["D3's coefficients for Fe aren't steady in this crystal. As its lengths go from 85% to 102%, their change moves D3's energy by 90 meV per atom, by the program s-dftd3. In our tests of HSE06+D3, crystals in which it moved by over 8 meV per atom typically came out 2% larger in volume than in r²SCAN+rVV10, and others 3% smaller. So this cell and its energy may be false.", "D3's coefficients change steeply with this crystal's size, which may have given it a false cell, energy, modulus or magnetic order."]}}, "run_times": {"this_calculation": ["revPBE+D3 single point, 10 runs (24 atoms): from 12 s to 34 s (both of those: 54 k-points, spin-polarised, light settings) on 4 vCPUs (AMD EPYC), summing to 4.0 min.", "revPBE+D3 single point, 15 runs (spin-polarised): from 7 s (24 atoms, 54 k-points, light settings) to 55 s (48 atoms, 72 k-points) on 16 vCPUs, summing to 5.0 min.", "revPBE+D3 relaxation (24 atoms, 72 k-points, spin-polarised, 7 steps): 19 s on 16 vCPUs (AMD EPYC).", "revPBE+D3 single point with band energies, 2 runs (48 atoms, 72 k-points, spin-polarised): 37 s (bands at 8 k-points) and 94 s (bands at 49 k-points) on 16 vCPUs (Intel Xeon).", "s-dftd3, D3 dispersion energies at several volumes (24 atoms): 1 s on 4 vCPUs (Intel Xeon).", "Together these used 2.3 vCPU-hours."]}}